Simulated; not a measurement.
{"material": "amorphous Sn₄₃In₃₉Ga₁₈ oxide", "family": "amorphous oxide semiconductors", "design": {"base": "Sn", "second": "In", "second_percent": 39, "third": "Ga", "third_percent": 18, "fourth": null, "fourth_percent": 0}, "nominal_atomic_percent": {"Ga": 6.63, "In": 14.36, "O": 63.17, "Sn": 15.84}, "method": "One cell of this glass, which learned potentials quenched from the melt and DFT then relaxed. One cell's values scatter about the glass's. Springs kept the hot anions from pairing. So fast a quench leaves more disorder than a real glass has, and the composition may really crystallise or unmix. VASP then calculated the cells in r²SCAN+rVV10 at one k-point, without spin. A cell counts as relaxed if no force is over 0.15 eV/Å. A learned potential proposes how the ions follow a strain or a field, and directions in which it slides are pinned. That can leave one cell's modulus a fifth too high. The moduli are Voigt's averages, an upper bound. Neighbours are counted within 1.32 times the cation's usual distance to its three nearest anions, and their means are over the cations. The mean bond length averages each kind of bond's median. The formation energy is from the elements' crystals and molecules, whose runs had their own cutoff and k-meshes, with no correction. The electrons' responses are plain r²SCAN's. The spectrum is of independent electrons on a finer mesh, with the empty bands raised by HSE06's shift. Tauc's line is fitted where α is 30,000 to 200,000 per cm, and no gap is given where it ends well below the cells' lowest transitions. The index is at 633 nm, from ε∞ in a finite field, with that spectrum's dispersion.", "check_against_measurements": {"summary": "Against measurements on dense films and bulk glasses of oxides and oxynitrides, this method's mean error, and its root-mean-square error in a change, were: density 1% low and 5% (45 cases); Young's modulus 18% low and 21% (29 cases); index 1% high and 3% (34 cases); dielectric constant κ 3% low and 37% (76 cases); Tauc gap 13% low and 23% (31 cases, and 1 with no value). Over amorphous materials of all sorts, they were 1% high and 2% for 50 bond lengths, and 1% high and 13% for 53 coordination numbers. No formation energy or thermal conductivity was compared.", "properties": {"density": {"bar": "met", "least_change_taken_as_resolved": "12%"}, "Young's modulus": {"bar": "missed, with an error in a change of 21% (23% among films), against a bar of 11% and 64% for predicting no change", "least_change_taken_as_resolved": "26%"}, "refractive index": {"bar": "missed, with an error in a change of 4.1% among films, against a bar of 3.5% and 19% for predicting no change", "least_change_taken_as_resolved": "7%"}, "dielectric constant κ": {"bar": "missed, with an error in a change of 37% (45% among films), against a bar of 15% and 90% for predicting no change", "least_change_taken_as_resolved": "57%"}, "mean bond length": {"bar": "missed, with an error in a change of 2.7% among films, against a bar of 2% and 22% for predicting no change", "least_change_taken_as_resolved": "4%"}, "mean coordination number": {"bar": "missed, with an error in a change of 13% (15% among films), against a bar of 10% and 69% for predicting no change", "least_change_taken_as_resolved": "17%"}}}, "atoms_in_the_cell": {"Ga": 7, "In": 15, "O": 65, "Sn": 16}, "density_g_per_cm3": 6.489, "youngs_modulus_gpa": 120.198, "mean_coordination": 5.553, "mean_bond_length_angstrom": 2.082, "formation_energy_ev_per_atom": -1.781, "bulk_modulus_gpa": 99.765, "shear_modulus_gpa": 46.259, "failures": [], "structure_from_the_learned_potential": {"cubic_cell_side_angstrom": 10.97, "positions_angstrom": {"Ga": [[4.368, 6.601, 10.067], [1.75, 5.147, 0.061], [9.915, 1.403, 7.633], [1.303, 2.322, 9.957], [6.858, 1.589, 10.249], [1.081, 3.671, 3.027], [6.679, 5.679, 5.15]], "In": [[0.384, 8.0, 7.384], [10.096, 5.815, 1.839], [7.51, 10.492, 7.738], [1.201, 0.302, 1.944], [0.867, 2.66, 5.754], [1.558, 8.132, 0.838], [7.384, 7.382, 2.492], [9.475, 7.473, 10.357], [7.809, 6.953, 7.538], [10.049, 5.608, 5.467], [3.991, 8.882, 7.494], [6.892, 3.366, 7.037], [6.293, 8.996, 10.188], [4.706, 5.094, 1.853], [3.877, 4.024, 4.991]], "O": [[2.512, 6.783, 10.635], [6.722, 5.438, 3.336], [3.032, 2.18, 9.189], [2.333, 2.969, 4.092], [8.262, 8.934, 3.633], [6.395, 0.266, 4.226], [2.202, 1.49, 0.444], [6.723, 8.958, 1.206], [3.613, 5.622, 3.45], [2.839, 8.34, 2.516], [10.534, 7.857, 1.249], [3.089, 8.952, 5.407], [7.69, 1.664, 0.848], [2.344, 7.571, 7.848], [1.927, 0.865, 6.346], [5.529, 8.263, 3.564], [4.455, 1.83, 5.537], [1.096, 5.067, 1.854], [7.995, 8.407, 9.007], [8.311, 10.206, 5.8], [4.585, 0.035, 1.93], [0.256, 5.75, 7.488], [10.891, 4.068, 4.483], [1.609, 10.044, 0.108], [10.475, 2.871, 10.472], [5.077, 1.894, 10.733], [0.661, 1.001, 8.791], [8.101, 5.155, 6.39], [7.945, 1.553, 7.049], [10.339, 3.21, 7.523], [2.621, 0.34, 3.567], [8.669, 5.642, 9.146], [8.162, 6.458, 0.729], [3.66, 10.789, 8.439], [5.752, 9.766, 6.704], [0.296, 2.189, 2.292], [3.423, 4.274, 0.383], [10.795, 5.742, 10.619], [8.658, 1.803, 3.103], [4.252, 9.491, 10.85], [1.437, 4.189, 9.402], [5.118, 2.976, 3.193], [10.238, 1.253, 5.74], [10.281, 0.192, 0.754], [2.96, 5.909, 5.779], [7.582, 3.139, 9.425], [6.702, 7.407, 5.815], [10.878, 8.627, 9.331], [4.955, 6.994, 0.91], [2.514, 3.511, 6.823], [6.51, 10.938, 9.471], [9.298, 0.052, 8.745], [0.15, 9.529, 6.038], [6.317, 3.997, 1.178], [9.313, 6.577, 3.63], [5.181, 7.785, 8.878], [5.809, 5.198, 9.936], [5.495, 4.69, 6.09], [0.347, 9.936, 3.484], [8.892, 4.027, 1.536], [3.784, 5.279, 8.779], [5.218, 2.63, 8.054], [0.72, 7.2, 4.6], [9.542, 7.515, 6.308], [7.401, 3.014, 4.89]], "Sn": [[9.575, 2.049, 1.209], [1.651, 10.369, 5.031], [3.676, 0.413, 10.495], [3.579, 1.574, 7.313], [7.563, 4.705, 10.754], [6.641, 9.313, 4.923], [4.569, 1.081, 3.651], [10.073, 8.54, 4.428], [7.186, 3.267, 2.858], [10.385, 4.473, 9.059], [4.482, 3.59, 9.718], [2.721, 7.231, 4.287], [4.734, 8.971, 1.828], [8.296, 1.172, 4.985], [10.88, 10.532, 9.936], [2.29, 5.454, 7.574]]}}, "structure_relaxed_by_dft": {"cubic_cell_side_angstrom": 10.963, "positions_angstrom": {"Ga": [[4.37, 6.599, 10.053], [1.749, 5.152, 0.061], [9.904, 1.398, 7.629], [1.303, 2.319, 9.953], [6.857, 1.587, 10.24], [1.089, 3.661, 3.021], [6.678, 5.686, 5.134]], "In": [[0.38, 7.993, 7.4], [10.093, 5.812, 1.859], [7.502, 10.483, 7.733], [1.212, 0.29, 1.944], [0.869, 2.659, 5.764], [1.55, 8.133, 0.844], [7.383, 7.386, 2.483], [9.46, 7.471, 10.362], [7.791, 6.957, 7.541], [10.031, 5.6, 5.467], [3.984, 8.875, 7.494], [6.887, 3.377, 7.022], [6.295, 8.986, 10.187], [4.71, 5.096, 1.853], [3.874, 4.029, 4.995]], "O": [[2.513, 6.792, 10.625], [6.705, 5.433, 3.314], [3.032, 2.188, 9.18], [2.342, 2.961, 4.097], [8.26, 8.934, 3.63], [6.39, 0.271, 4.222], [2.209, 1.494, 0.457], [6.73, 8.968, 1.211], [3.605, 5.618, 3.445], [2.838, 8.338, 2.513], [10.518, 7.854, 1.261], [3.083, 8.939, 5.402], [7.683, 1.637, 0.856], [2.344, 7.567, 7.855], [1.938, 0.863, 6.345], [5.522, 8.261, 3.569], [4.48, 1.826, 5.542], [1.105, 5.075, 1.861], [7.996, 8.411, 9.009], [8.317, 10.2, 5.794], [4.577, 0.034, 1.927], [0.248, 5.745, 7.486], [10.89, 4.067, 4.482], [1.616, 10.04, 0.087], [10.462, 2.854, 10.459], [5.074, 1.896, 10.736], [0.661, 0.995, 8.769], [8.091, 5.154, 6.394], [7.933, 1.554, 7.041], [10.332, 3.211, 7.51], [2.627, 0.336, 3.57], [8.663, 5.647, 9.138], [8.148, 6.452, 0.729], [3.655, 10.781, 8.438], [5.74, 9.766, 6.699], [0.299, 2.177, 2.289], [3.423, 4.273, 0.385], [10.782, 5.74, 10.618], [8.66, 1.797, 3.105], [4.254, 9.476, 10.84], [1.429, 4.191, 9.39], [5.121, 2.975, 3.187], [10.239, 1.249, 5.731], [10.274, 0.182, 0.751], [2.932, 5.908, 5.775], [7.6, 3.138, 9.417], [6.705, 7.416, 5.809], [10.866, 8.62, 9.335], [4.958, 6.996, 0.908], [2.518, 3.506, 6.823], [6.496, 10.927, 9.464], [9.276, 0.056, 8.76], [0.162, 9.516, 6.044], [6.314, 3.981, 1.167], [9.269, 6.55, 3.636], [5.196, 7.777, 8.858], [5.817, 5.197, 9.927], [5.483, 4.705, 6.088], [0.339, 9.939, 3.483], [8.896, 4.024, 1.533], [3.787, 5.271, 8.766], [5.231, 2.631, 8.052], [0.701, 7.188, 4.54], [9.531, 7.513, 6.312], [7.412, 3.034, 4.881]], "Sn": [[9.568, 2.033, 1.216], [1.652, 10.361, 5.032], [3.68, 0.41, 10.496], [3.584, 1.579, 7.313], [7.567, 4.702, 10.749], [6.64, 9.313, 4.92], [4.566, 1.087, 3.646], [10.062, 8.543, 4.436], [7.188, 3.275, 2.851], [10.37, 4.465, 9.055], [4.487, 3.59, 9.714], [2.706, 7.222, 4.275], [4.733, 8.968, 1.829], [8.295, 1.176, 4.982], [10.871, 10.528, 9.925], [2.281, 5.449, 7.575]]}}, "run_times": ["melt and quench on the learned potential PET-MAD-S 1.6 (with VASP's single points, to correct its pressure), 3 runs (103 atoms): 2,277 to 5,259 s each on 16 vCPUs (AMD EPYC, Intel Xeon).", "r²SCAN+rVV10 relaxation in VASP, 6 runs (98 to 103 atoms): 743 to 7,980 s each on 16 vCPUs (AMD EPYC, Intel Xeon).", "r²SCAN response to a field in VASP, 4 runs (98 to 103 atoms): 1,195 to 4,718 s each on 16 vCPUs (AMD EPYC, Intel Xeon).", "r²SCAN+rVV10 force constants in VASP, 4 runs (98 to 103 atoms): 1,351 to 3,161 s each on 16 vCPUs (AMD EPYC, Intel Xeon).", "r²SCAN+rVV10 elastic constants in VASP, 6 runs (98 to 103 atoms): 2,394 to 4,567 s each on 16 vCPUs (AMD EPYC, Intel Xeon).", "HSE06 levels in VASP, 4 runs (98 to 103 atoms): 225 to 851 s each on 16 vCPUs (AMD EPYC, Intel Xeon).", "r²SCAN optical spectrum in VASP, 4 runs (98 to 103 atoms): 1,419 to 1,754 s each on 16 vCPUs (Intel Xeon).", "melt and quench on the learned potential PET-MAD-S 1.6, 3 runs (98 to 103 atoms): 2,195 to 3,786 s each on 16 vCPUs (AMD EPYC, Intel Xeon)."]}